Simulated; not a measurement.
{"formula": "SrBiO2(NO3)", "space_group": "Cm", "property": "spin–orbit splittings at the band edges", "method": {"name": "r²SCAN with spin–orbit coupling", "program": "dft", "known_error": "In our tests on 11 semiconductors with no atom heavier than tellurium, r²SCAN's split-off energies were typically 5% under the measured ones (in Carrier and Wei, arXiv:cond-mat/0403409), while its gaps are usually too narrow, and its spin splittings have had only one test against measurement (Sakano et al., arXiv:1205.3005)."}, "notes": ["The bands, and so the gap, were made self-consistent with spin–orbit coupling, with no atom moved.", "Coordinates of k are in the reciprocal axes of the conventional cell."], "caution": "The crystal's structure or ground state is in some doubt; see the notes after the results.", "structure": {"cell": {"a": 5.688, "b": 14.468, "c": 5.83, "beta": 90.49}, "sites": [["Sr", "4b", 0, 0.1569, 0], ["Bi", "4b", -0.0013, 0.3187, 0.4971], ["N", "2a", 0.479, 0, 0.0293], ["N", "2a", 0.9817, 0, 0.5257], ["O", "2a", 0.0501, 0, 0.7326], ["O", "2a", 0.2827, 0, 0.1253], ["O", "4b", 0.0749, 0.4246, 0.9819], ["O", "4b", 0.2475, 0.2484, 0.7278], ["O", "4b", 0.2476, 0.2493, 0.2672], ["O", "4b", 0.4475, 0.4249, 0.4265]], "relaxed_in": "r²SCAN", "starting_structure": "a calculated one from the Alexandria database"}, "values": {"r²SCAN_gap_without_the_coupling_eV": 2.37, "r²SCAN_gap_with_the_coupling_eV": 2.39, "valence_top_at": "zone-boundary point k = (0, 0, 0.5)", "conduction_bottom_at": "Γ", "valence_spin_splitting_meV": 0, "valence_spin_splitting_coefficient_α_eV_Å": "under 0.05", "conduction_spin_splitting_meV": 0, "conduction_spin_splitting_coefficient_α_eV_Å": "under 0.05"}, "ground_state": {"method": "r²SCAN", "program": "dft", "energy_above_hull_meV_per_atom": 0, "magnetic_order": "none"}, "notes_on_the_results": {"notes": ["Without the coupling, neither edge is a threefold level that lies clear of the other bands, so no split-off energy is given.", "Spins at the valence edge: the band's two branches lie within 1 meV of each other. Near the zone-boundary point k = (0, 0, 0.5) they have no splitting that is linear in k, or one with a coefficient under 0.05 eV Å.", "Spins at the conduction edge: the band's two branches lie within 1 meV of each other. Near Γ they have no splitting that is linear in k, or one with a coefficient under 0.05 eV Å. The fit gives about 0.046, which is too small to be resolved here.", "The remaining notes are on the crystal's structure and ground state.", "Learned potentials relaxed some other structures of this formula and put them higher, and DFT didn't calculate them, so one may still be lower.", "Without spin–orbit coupling, a wide gap in r²SCAN of an oxide of Bi is typically within about 10% of the measured edge of absorption."]}, "run_times": {"this_property": ["r²SCAN+SOC single point with band energies (16 atoms, 36 k-points, with a search for the band edges over many further k-points): 50 s on 16 vCPUs (AMD EPYC)."]}}